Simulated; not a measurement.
{"formula": "Ba2MgAsP", "space_group": "Cmc2_1", "property": "large polarons", "method": {"name": "r²SCAN+rVV10, by Fröhlich's model and Feynman's solution of it, from the band masses, the Born charges and the vibrations at Γ, with the response to a field in r²SCAN", "program": "dft", "known_error": "In our tests on six simple semiconductors and halides, the electrons' coupling lay within 20% of the value that follows from measurements in five (listed by Devreese, arXiv:cond-mat/0004497) and was half of it in CuCl (whose measured phonon we took from memory), and holes, edges of d or f bands and compounds of Pb, Bi or Po weren't tested."}, "notes": ["Spin–orbit coupling is left out. Where an edge is made of the levels of As, other than s levels, it can change that carrier's mass severalfold, and the other values change with the mass.", "Masses are in electron masses, at the polar phonons' energy from each band edge, and α is the Fröhlich coupling. The model leaves out short-range forces, which can trap a carrier whatever its α.", "Here k is in the reciprocal vectors of the cell that is given."], "caution": "Some of these results are doubtful; see the notes after them.", "structure": {"cell": {"a": 4.509, "b": 17.039, "c": 8.137}, "sites": [["Ba", "4a", 0, 0.0446, 0], ["Ba", "4a", 0, 0.2064, 0.3359], ["Mg", "4a", 0, 0.4058, 0.1432], ["As", "4a", 0, 0.4427, 0.8047], ["P", "4a", 0, 0.1666, 0.7128]], "relaxed_in": "r²SCAN+rVV10", "starting_structure": "a calculated one from the Open Quantum Materials Database"}, "values": {"electron_frohlich_coupling": 1.02, "electron_polaron_binding_meV": 28, "electron_polaron_mass_m_e": 0.54, "hole_frohlich_coupling": 1.16, "hole_polaron_binding_meV": 32, "hole_polaron_mass_m_e": 0.69, "mean_longitudinal_polar_phonon_meV": 27}, "ground_state": {"method": "r²SCAN+rVV10", "program": "dft", "energy_above_hull_meV_per_atom": 1, "magnetic_order": "none"}, "notes_on_the_results": {"notes": ["ε∞ is 7.81 and ε₀ is 15.4, and 1/ε∞ − 1/ε₀, as a mean over directions, is 0.0633. The longitudinal polar modes that screen most lie between 18 and 39 meV.", "Electrons, at the zone-boundary point k = (0, 1, 0): the conductivity mass is 0.44, and α uses ⟨√m⟩² = 0.50. Summed over the polar modes, α is 1.02, and with a mean phonon of 27 meV the length √(ħ/2mω) is 17.0 Å. The polaron is bound by 27.8 meV, and its mass is 0.54. With the band's anisotropy, the coupling is taken to add to the polaron's mass as α = 1.17 would in a round band. By direction and band, the masses run from about 0.23 to 0.90 or more, so one mass stands for them only roughly.", "Holes, at Γ: the conductivity mass is 0.53, and α uses ⟨√m⟩² = 0.64. Summed over the polar modes, α is 1.16, and with a mean phonon of 27 meV the length √(ħ/2mω) is 15.0 Å. The polaron is bound by 31.5 meV, and its mass is 0.69. With the band's anisotropy, the coupling is taken to add to the polaron's mass as α = 1.45 would in a round band. By direction and band, the masses run from about 0.24 to 1.2 or more, so one mass stands for them only roughly.", "With so narrow a calculated gap, ε∞ and a light band's mass can be far off, and the polarons' values with them.", "The remaining notes are on the crystal's structure and ground state.", "At its size, the gap in r²SCAN+rVV10 is typically 20 to 40% too narrow, by our tests, and can be under half the real one."]}, "run_times": {"this_property": ["r²SCAN+rVV10 finite-difference Γ-point phonons with their ground state (10 atoms, 80 k-points): 1.8 min on 16 vCPUs (AMD EPYC).", "r²SCAN DFPT permittivity and Born charges with their ground state (10 atoms, 80 k-points, further k-points of its own for the field's response): 49 s on 16 vCPUs (AMD EPYC).", "r²SCAN+rVV10 single point with band energies, 2 runs (10 atoms, 45 k-points, bands at 56 k-points): 7 to 12 s each on 16 vCPUs (AMD EPYC).", "Together these used 46 vCPU-minutes."]}}